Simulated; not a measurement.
{"formula": "C11H12ClNO3", "space_group": "P-1", "property": "effective masses", "method": {"name": "r²SCAN+rVV10 without spin–orbit coupling or phonons, as the bare bands' conductivity masses, averaged over each edge's carriers at 300 K", "program": "The DFT code and BoltzTraP2 26.3.1"}, "notes": ["A carrier's mass is the harmonic mean over directions.", "The distance to the next band is the least at one k-point, among the states within 0.1 eV of the edge.", "Values are capped at 50 mₑ. A heavier mass is only rough, and the interpolation's noise can make it far too light.", "Coordinates of k are in the reciprocal axes of the conventional cell.", "The remaining notes are on the crystal's structure and ground state.", "In a crystal of molecules, the gap in r²SCAN+rVV10 was typically 35 to 45% narrower than by G₀W₀ in our tests."], "caution": "Some of these results are doubtful; see the notes after them.", "values": {"electron_mass_mₑ": 8.6, "electron_masses_by_direction_mₑ": {"at 23° from [1−10]": 5.2, "at 8° from [110]": 9.1, "at 2° from the normal to the ab plane": 21}, "electron_density_of_states_mass_mₑ": 8.3, "effective_density_of_conduction_states_at_300_K_per_cm3": 6e+20, "conduction_bottom_at": "near k = (0.4, −0.33, 0.39)", "distance_to_the_next_conduction_band_eV": 0.02, "hole_mass_mₑ": 4.1, "hole_masses_by_direction_mₑ": {"at 13° from [01−1]": 1.9, "at 13° from [110]": 5.6, "at 20° from [1−1−1]": "over 50"}, "hole_density_of_states_mass_mₑ": 7.3, "effective_density_of_valence_states_at_300_K_per_cm3": 4.9e+20, "valence_top_at": "near k = (0.18, 0.25, 0.31)", "distance_to_the_next_valence_band_eV": 0.13}, "structure": {"cell": {"a": 6.731, "b": 8.732, "c": 9.447, "alpha": 74.4, "beta": 83.33, "gamma": 82.62}, "sites": [["C", "2i", 0.0331, 0.1956, 0.4733], ["C", "2i", 0.0837, 0.2988, 0.6781], ["C", "2i", 0.1071, 0.6172, 0.3308], ["C", "2i", 0.1526, 0.2058, 0.5796], ["C", "2i", 0.1571, 0.7205, 0.5321], ["C", "2i", 0.1986, 0.1506, 0.9239], ["C", "2i", 0.213, 0.3024, 0.7959], ["C", "2i", 0.2286, 0.6264, 0.436], ["C", "2i", 0.258, 0.3136, 0.0917], ["C", "2i", 0.2718, 0.4537, 0.9554], ["C", "2i", 0.3228, 0.1616, 0.0439], ["H", "2i", 0.0408, 0.144, 0.9666], ["H", "2i", 0.0849, 0.1251, 0.3956], ["H", "2i", 0.1027, 0.3129, 0.1407], ["H", "2i", 0.1591, 0.5427, 0.2565], ["H", "2i", 0.2178, 0.5666, 0.9824], ["H", "2i", 0.25, 0.0454, 0.8828], ["H", "2i", 0.3016, 0.1412, 0.5861], ["H", "2i", 0.3543, 0.3244, 0.1731], ["H", "2i", 0.371, 0.3068, 0.7496], ["H", "2i", 0.3757, 0.5604, 0.444], ["H", "2i", 0.428, 0.4601, 0.9066], ["H", "2i", 0.4828, 0.1549, 0.0065], ["O", "2i", 0.1494, 0.4413, 0.8466], ["O", "2i", 0.2209, 0.8102, 0.7296], ["O", "2i", 0.4559, 0.6589, 0.6415], ["N", "2i", 0.2857, 0.7304, 0.6421], ["Cl", "2i", 0.2997, 0.9874, 0.2002]], "relaxed_in": "r²SCAN+rVV10", "starting_structure": "a measured one from the Crystallography Open Database"}, "ground_state": {"method": "r²SCAN+rVV10", "program": "dft", "energy_above_hull_meV_per_atom": 343, "magnetic_order": "none"}, "notes_on_the_results": {"notes": ["Holes, whose edge lies at a point near k = (0.18, 0.25, 0.31): 1.86 mₑ at 13° from [01−1], 5.56 at 13° from [110] and 56 at 20° from [1−1−1], with a harmonic mean of 4.08. Their density-of-states mass, with all bands and valleys, is 7.27 mₑ. At the edge's own wavevector, the next band lies 0.32 eV lower. Among the states within 0.1 eV of the edge, that vertical distance falls to about 0.13 eV.", "HSE06 puts the valence top at zone-boundary point k = (0, 0.5, 0.5), so the holes' masses may differ from these."], "on_the_method": {"known_error": "We have no test on crystals of molecules or on bands as narrow as its electrons' and holes', whose masses depend strongly on the functional, and whose real carriers often hop as small polarons."}}, "run_times": {"this_property": ["r²SCAN+rVV10 single point with band energies, 6 runs (56 atoms, 18 k-points): from 9 s (bands at 2 k-points) to 43 s (bands at 320 k-points) on 16 vCPUs (AMD EPYC), summing to 2.7 min.", "BoltzTraP2, band interpolation and Boltzmann transport (56 atoms, 4 bands, 566 irreducible k-points): 6 s on 4 vCPUs (AMD EPYC).", "Together these used 43 vCPU-minutes."]}}